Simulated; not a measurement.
{"formula": "Yb2Fe17", "space_group": "P6_3/mmc", "property": "orbital make-up of the electronic states", "method": {"name": "r²SCAN, with Löwdin's projections of the states", "program": "our DFT code", "known_error": "In our tests on 61 crystals, our DFT code and VASP agreed within 0.05 eV on a centre and 1 point on a share nine times in ten, but another choice of orbitals often changes a share by 10 to 60% of itself, and typically moves a centre by 0.1 eV, or by 0.3 for an early metal's d and 0.7 for a metal's p."}, "notes": ["Our DFT code projects the states on free atoms' orbitals, made orthogonal by Löwdin's method, and our own script averages over energy, so counts and shares are approximate.", "A shell's centre is the mean energy of the middle 80% of its filled states, over all its element's atoms, and its marks are the means around their 10% and 90% points. Its count includes its share of the bonds, so a formally empty shell has one too.", "Energies are from the Fermi level, and states are counted down to −12 eV, or −17 for Yb 5d. A shell may have gaps between its marks, so its centre is a mean and needn't be a level. Weight in a distant band can pull a mark far out, and the centre too.", "Densities of states are of both spins, and are converged to about 5%, except beside narrow peaks and in dips. Those at the Fermi level are averaged over about 0.1 eV, so beside a steep edge they take in its tail.", "The rest of the states lies in shells that aren't named, such as most elements' outer s, or in no orbital, as between the atoms. Most metals' empty p shells aren't projected on, so their neighbours' counts and shares take in part of that weight.", "The d shell of Yb is wide enough to take in part of the neighbours' states, so its weight in the filled states and at the Fermi level can be too high.", "These states are calculated without spin–orbit coupling, which would split Yb 4f.", "The remaining notes are on the crystal's structure and ground state.", "r²SCAN binds trivalent Yb too weakly, by about 0.6 eV for each Yb atom beyond its usual error, and divalent YbCl₂ by 0.4, in our tests against measurement. It also puts Yb's filled 4f levels too high, which narrows the gap of a compound of divalent Yb or closes it. r²SCAN puts the magnetic metals Cr, Fe and Co too low in energy beside many of their compounds, so one that has been made can seem unstable, most of all where that element is among its competing phases.", "r²SCAN can give a metal moments that are too large, or that the real one lacks, and can choose the wrong order."], "structure": {"cell": {"a": 8.503, "c": 8.32}, "sites": [["Yb", "2b", 0, 0, 0.25], ["Yb", "2c", "1/3", "2/3", 0.25], ["Fe", "4f", "1/3", "2/3", 0.605], ["Fe", "6g", 0.5, 0, 0], ["Fe", "12j", 0.3749, 0.046, 0.25], ["Fe", "12k", 0.1659, 0.3318, 0.0217]], "relaxed_in": "r²SCAN", "starting_structure": "a calculated one from the Materials Project"}, "values": {"filled_shells": {"Yb 5d": {"electrons_per_atom": 2.5, "centre_eV": -2.63, "lower_mark_eV": -5.4, "upper_mark_eV": -0.5}, "Yb 4f": {"electrons_per_atom": 13.6, "centre_eV": -0.71, "lower_mark_eV": -1.1, "upper_mark_eV": -0.3}, "Fe 3d": {"electrons_per_atom": 6.7, "centre_eV": -2.48, "lower_mark_eV": -4.4, "upper_mark_eV": -0.8}}, "states_at_the_fermi_level_per_eV_per_atom": 0.87, "mean_states_per_eV_per_atom_in_ranges_from_the_fermi_level": {"−1.5 to 0 eV": 2.26, "−0.3 to 0 eV": 1.18, "0 to 0.3 eV": 0.65, "0 to 1.5 eV": 0.74}, "shares_at_the_fermi_level_percent": {"Fe 3d": 48, "Yb 4f": 35, "Yb 5d": 5, "the rest": 13}, "states_at_the_fermi_level_per_eV_per_atom_of_its_element": {"Yb 5d": 0.39, "Yb 4f": 2.88, "Fe 3d": 0.47}}, "ground_state": {"method": "r²SCAN", "program": "our DFT code", "energy_above_hull_meV_per_atom": 58, "magnetic_order": "ferromagnetic"}, "notes_on_the_results": {"notes": ["Within 1.5 eV of the Fermi level the density of states, per eV and atom and averaged over about 0.1 eV, is highest (4.62) at −0.85 eV. It stays above half of that from −1.18 to −0.68 eV. Within 1.5 eV of the Fermi level it is lowest (0.47) at +0.30 eV."]}, "run_times": {"this_property": ["Our DFT code, r²SCAN single point with density of states (38 atoms, 5×5×5 k-mesh, 648-point k-mesh for the density of states, spin-polarised): 3.1 min on 32 vCPUs (AMD EPYC)."]}}